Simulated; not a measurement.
{"formula": "NiPd2Cu", "space_group": "P4/mmm", "property": "magnetic ground state among collinear orders", "method": {"name": "r²SCAN", "program": "dft", "known_error": "On metals of V to Ni other than oxides and halides in our tests, it told rightly whether a magnet has a net moment or is an antiferromagnet in 82 of 96, made strong magnets' net moments 14% too large on average, and gave moments to 13 of 22 that have no magnetic order. Its competing phases and elements may have used any of our builds. Put on one zero, their energies agreed within 0.13 meV per atom in nine of ten, but about one magnetic run in fifty ended in another state."}, "notes": ["The moments are spins alone, and a site's is that within a sphere whose radius is about 0.4 of its atom's shortest bond.", "Moments that are too large can reverse the polarisation's sign, as they do in iron.", "In our tests r²SCAN made most magnetic metals' net moments too large, a few by over half. A weak moment can be several times too large, and even a large one may not be real."], "caution": "Some of these results are doubtful; see the notes after them.", "values": {"magnetic_order": "ferromagnetic", "kind_of_order_is_decided_in_this_method": false, "net_moment_μB_per_formula_unit": 1.41, "magnetisation_T": 0.31, "site_moments_μB": {"Ni": 1.04, "Pd": 0.23}, "spin_polarisation_at_fermi_level_percent": -63, "list_of_orders": [{"order": "parallel spins", "energy_meV_per_magnetic_atom": 0}, {"order": "spins opposed in none of the Ni–Ni pairs at 2.75 Å and all at 6.92 Å", "energy_meV_per_magnetic_atom": 1.5}, {"order": "spins opposed in all of the Ni–Ni pairs at 2.75 Å and none at 6.92 Å", "energy_meV_per_magnetic_atom": 48}, {"order": "spins opposed in all of the Ni–Ni pairs at 2.75 Å and all at 6.92 Å", "energy_meV_per_magnetic_atom": 71}]}, "structure": {"cell": {"a": 2.75, "c": 6.934}, "sites": [["Ni", "1a", 0, 0, 0], ["Pd", "2h", 0.5, 0.5, 0.246], ["Cu", "1b", 0, 0, 0.5]], "relaxed_in": "r²SCAN", "starting_structure": "a calculated one from the Alexandria database"}, "ground_state": {"method": "r²SCAN", "program": "dft", "energy_above_hull_meV_per_atom": 31}, "notes_on_the_results": {"notes": ["By their coarse meshes of k-points, the list's energies can be several meV off.", "The polarisation is averaged over about 0.1 eV, and is negative since it favours the minority spin.", "The crystal's relaxation moved far from the starting structure.", "The magnetic order is undecided, since the lowest states are too close to rank with confidence. One of them has opposed spins and no net moment, and the values are for another.", "This is the lowest state found from 19 collinear starts. The list's distances and energies, per Ni, are from rougher runs with fewer k-points, on one structure close to the final one. With the two compared states relaxed and with the full k-points, the best other state lies 2.5 meV per Ni higher. The list leaves out further states, from +97 up."]}}